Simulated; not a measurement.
{"formula": "Sr2InSbS5", "space_group": "Cmc2_1", "property": "relaxed structure and formation energy", "method": {"name": "r²SCAN+rVV10", "program": "dft", "known_error": "On compounds with a large volume per atom in our tests, it missed measured formation enthalpies by 0.06 eV per atom and volumes by 1.7% on average. Its competing phases and elements may have used any of our builds. Put on one zero, their energies agreed within 0.13 meV per atom in nine of ten, but about one magnetic run in fifty ended in another state."}, "notes": ["A learned potential took the relaxation's first steps, and DFT finished it. No distortion of lower symmetry was looked for, except any that an order of spins or orbitals brings, so the crystal may be unstable against one.", "The values with spin–orbit coupling rest on a further run, with no atom moved. All the others leave it out.", "The hull is built from a list of measured and predicted phases of these elements, in the same method. Most of those were relaxed by a learned potential and then loosely by DFT, which in a few left the potential's cell as it was.", "A label such as Sr1 counts that element's sites, in the structure's order.", "Our list of phases has no other structure of this formula, so none was compared.", "The gap in r²SCAN+rVV10 is typically 20 to 30% too narrow, by our tests."], "structure": {"cell": {"a": 4.04, "b": 17.689, "c": 12.366}, "sites": [["Sr", "4a", 0, 0.1104, 0], ["Sr", "4a", 0, 0.1297, 0.377], ["In", "4a", 0, 0.4433, 0.2373], ["Sb", "4a", 0, 0.2195, 0.6628], ["S", "4a", 0, 0.0429, 0.624], ["S", "4a", 0, 0.2806, 0.0179], ["S", "4a", 0, 0.3125, 0.323], ["S", "4a", 0, 0.3585, 0.6849], ["S", "4a", 0, 0.4942, 0.9111]], "relaxed_in": "r²SCAN+rVV10", "before_relaxation": {"source": "a calculated one from the Alexandria database", "space_group": "Cmc2_1", "cell": {"a": 4.073, "b": 17.926, "c": 12.496}, "sites": [["Sr", "4a", 0, 0.1107, 0], ["Sr", "4a", 0, 0.1292, 0.3747], ["In", "4a", 0, 0.4429, 0.2351], ["Sb", "4a", 0, 0.2187, 0.66], ["S", "4a", 0, 0.0439, 0.621], ["S", "4a", 0, 0.2799, 0.0143], ["S", "4a", 0, 0.3126, 0.3182], ["S", "4a", 0, 0.3579, 0.6832], ["S", "4a", 0, 0.4948, 0.9087]]}}, "values": {"formation_energy_eV_per_atom": -1.423, "energy_above_hull_meV_per_atom": 14, "cohesive_energy_eV_per_atom": 4.17, "band_gap_eV": 1.52, "gap_is_direct": false, "least_direct_gap_eV": 2.02, "density_g_per_cm3": 4.3, "volume_Å3_per_atom": 24.55, "magnetic_order": "none", "formation_energy_with_spin_orbit_eV_per_atom": -1.419, "band_gap_with_spin_orbit_eV": 1.49, "least_direct_gap_with_spin_orbit_eV": 1.98, "dimensions_of_bonding": 3, "is_polar": true, "nearest_neighbours_Å": {"In–S": 2.42, "Sb–S": 2.47, "Sr–S": 3.01}, "neighbours": {"Sr1 and Sr2": "8 S at 3.01 to 3.42 Å", "In": "4 S (1 at 2.42, 2 at 2.47 and 1 at 2.54 Å) [InS₄ tetrahedron, angles 93 to 117°]", "Sb": "6 S at 2.47 to 3.16 Å [SbS₆ octahedron, uneven bonds, angles 84 to 97°]", "S1": "2 In at 2.47 Å (110° apart), 2 Sr at 3.11 and 3.42 Å and 1 Sb at 3.16 Å", "S2": "2 Sb at 2.70 Å (97° apart) and 3 Sr (1 at 3.02 and 2 at 3.10 Å)", "S3": "1 In at 2.54 Å, 2 Sb at 2.89 Å and 3 Sr (2 at 3.28 and 1 at 3.30 Å)", "S4": "1 Sb at 2.47 Å and 4 Sr (2 at 3.10 and 2 at 3.13 Å)", "S5": "1 In at 2.42 Å and 4 Sr (2 at 3.01 and 2 at 3.08 Å)"}, "shortest_distances_of_other_pairs_Å": {"In–Sb": 3.64, "Sr–Sb": 3.87, "Sr–In": 3.94}, "lowest_mixture_of_other_formulas": [{"formula": "Sr3Sb4S9", "space_group": "Pna2_1", "share_of_atoms": 0.444, "formation_energy_eV_per_atom": -1.166, "structure_is_from": "the Materials Project"}, {"formula": "SrIn2S4", "space_group": "Fddd", "share_of_atoms": 0.389, "formation_energy_eV_per_atom": -1.296, "structure_is_from": "the Materials Project"}, {"formula": "SrS", "space_group": "Fm-3m", "share_of_atoms": 0.167, "formation_energy_eV_per_atom": -2.489, "structure_is_from": "the Materials Project"}], "energy_above_that_mixture_meV_per_atom": 14}, "notes_on_the_results": {"notes": ["Through its 8 S, Sr1 shares faces with 3 Sr, edges with 3 Sr, 2 In and 3 Sb, and corners with 4 Sr, 2 In and 3 Sb. Through its 8 S, Sr2 shares faces with 3 Sr and 1 Sb, edges with 3 Sr and 2 Sb, and corners with 4 Sr, 5 In and 2 Sb. Through its 4 S, In shares edges with 2 Sr and 2 Sb, and corners with 7 Sr and 2 In (In–S–In 110°). Through its 6 S, Sb shares a face with 1 Sr, edges with 5 Sr, 2 In and 2 Sb, and corners with 5 Sr.", "The formation energy is relative to fcc Sr (ferromagnetic in r²SCAN+rVV10, unlike the real metal; the moments lower that metal by about 8 meV per Sr atom), fcc In, rhombohedral Sb and orthorhombic S₈.", "No moments survive from a start with parallel spins.", "The band gap is indirect, from a point near k = (0.25, 1, 0) to Γ. The least direct gap lies at a point near k = (0, 1, 0.22). Here k is in the reciprocal axes of the conventional cell."]}, "run_times": {"relaxation_and_ground_state": ["The learned potential PET-MAD, first guess at the structure, which DFT may not use (18 atoms): 10 s on 4 vCPUs (AMD EPYC).", "r²SCAN+rVV10 single point, 2 runs (18 atoms): 19 s (20 k-points) and 48 s (24 k-points, spin-polarised) on 4 vCPUs (AMD EPYC).", "r²SCAN+rVV10 single point (18 atoms, 120 k-points): 15 s on 16 vCPUs (AMD EPYC).", "r²SCAN+rVV10 relaxation (18 atoms, 24 k-points, 6 steps): 17 s on 16 vCPUs (AMD EPYC).", "r²SCAN+rVV10 single point with band energies, 2 runs (18 atoms, 24 k-points): 12 s (bands at 27 k-points) and 21 s (bands at 48 k-points) on 16 vCPUs (AMD EPYC).", "r²SCAN+rVV10 single point with band energies (18 atoms, 24 k-points, bands at 10 k-points): 32 s on 4 vCPUs (AMD EPYC).", "r²SCAN+rVV10+SOC single point with band energies (18 atoms, 20 k-points, bands at 14 k-points): 35 s on 16 vCPUs (AMD EPYC).", "Together these used 34 vCPU-minutes."]}}